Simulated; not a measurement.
{"material": "amorphous Al₀.₇Ge₀.₃O₁.₆₅ on GaN", "family": "amorphous insulators on GaN and silicon carbide", "design": {"channel": "GaN", "host": "Al", "guest": "Ge", "share": 0.3, "nitrogen": 0}, "what": "one cell of amorphous Al₀.₇Ge₀.₃O₁.₆₅", "formula": "Al32Ge14O76", "method": "Quenched from the melt with the learned potential PET-MAD, which also gave the vibrations, and relaxed with its cell in r²SCAN (our DFT code). The gap with vibrations is from one snapshot, so its difference from the gap at rest is noisy. A gap is at Γ. It passes over one filled level for every 20 anions, and up to as many empty ones that are spread over fewer than ten atoms. Our DFT code is version 0.2.0, and VASP is version 6.6.1, in our patched build r10. PET-MAD gives forces in two ways, as the gradient of its energy and by a quicker direct prediction, which needn't agree with it. This cell was quenched with the gradient, and the glasses in the method's own check against measurements with the direct forces. The optical permittivity is from r²SCAN in VASP.", "check_against_measurements": {"summary": "Barriers for holes were compared with 18 photoemission values from three groups, mostly of simple oxides on GaN. A change of insulator within one group's values was 0.63 eV off, against 1.03 eV for predicting no change, but among the metal oxides alone it was hardly better than predicting no change. Barriers for electrons failed the same check (1.6 eV off, no better than no change), and oxynitrides, the interface's own dipole and the other properties are unchecked.", "properties": {"barrier for holes": {"bar": "missed, with an error in a change of 0.63 eV, where 0.5 was allowed and predicting no change gives 1.03", "least_change_taken_as_resolved": "0.65 eV"}}, "failed": {"barrier for electrons": "an error in a change of 1.63 eV, against a bar of 0.50 and 1.60 for predicting no change"}}, "known_limit": "Against 12 measured cases on GaN and SiC, ten of this method's conduction edges were within about 0.8 eV, as often high as low. MgO's was about 3 eV too low, and that of an oxide of Al and Ti 1.5 eV too high. So a change in the barrier for electrons between insulators was no better than predicting none.", "caveats": ["By our own rule, a cell is partly crystallised if its cations' strongest Bragg peak is over half a perfect crystal's. Glassy ones have 0.15 to 0.4 of it, and some lie between.", "The hybrid's gaps of these glasses can miss those of real films by about 2 eV either way. Silica's is 9.9 eV against a measured 8.9 (Afanas'ev and Stesmans, 2000), and MgO's barriers on GaN are 2.3 eV for holes and 0.1 for electrons, against a measured 1.2 and 2.8 (Supardan and colleagues, 2019)."], "quench_ps": 14.1, "partly_crystallised": false, "density_g_cm3": 3.512, "optical_permittivity_zz": 2.818, "gap_ev": {"r2scan": 3.703, "hse06": 4.843, "dielectric_dependent_pbe0": 6.684, "dielectric_dependent_pbe0_with_vibrations": 6.309}, "cations": {"Al": {"anions_around": 4.5, "median_bond_angstrom": 1.807}, "Ge": {"anions_around": 4.214, "median_bond_angstrom": 1.784}}, "largest_force_left_ev_angstrom": 0.021, "structure_from_learned_potential": {"lattice_angstrom": [[11.389, 0.0, 0.0], [0.0, 11.389, 0.0], [0.0, 0.0, 11.389]], "sites_fractional": [["Al", 0.7491, 0.1772, 0.6482], ["O", 0.253, 0.7421, 0.8822], ["O", 0.0371, 0.0146, 0.0712], ["O", 0.1658, 0.7825, 0.4116], ["Ge", 0.3627, 0.8678, 0.9182], ["Al", 0.4418, 0.3511, 0.5983], ["O", 0.0814, 0.8217, 0.7242], ["Ge", 0.8417, 0.8607, 0.2937], ["Al", 0.7567, 0.6553, 0.8807], ["Al", 0.9801, 0.5223, 0.5709], ["Ge", 0.4597, 0.0618, 0.0758], ["O", 0.9017, 0.1467, 0.4109], ["O", 0.1114, 0.2568, 0.3996], ["O", 0.7273, 0.5002, 0.578], ["O", 0.6586, 0.752, 0.9375], ["Al", 0.9152, 0.0274, 0.5336], ["Al", 0.1294, 0.956, 0.6835], ["O", 0.4634, 0.6023, 0.9038], ["Al", 0.3181, 0.5037, 0.1816], ["Ge", 0.2019, 0.2336, 0.5218], ["O", 0.0236, 0.5876, 0.1645], ["Ge", 0.3198, 0.7462, 0.1641], ["O", 0.0037, 0.7851, 0.9718], ["O", 0.8023, 0.9916, 0.0159], ["O", 0.078, 0.994, 0.5414], ["O", 0.9486, 0.9198, 0.3929], ["O", 0.1016, 0.0687, 0.7866], ["O", 0.8409, 0.5886, 0.9929], ["O", 0.9181, 0.1574, 0.8981], ["O", 0.302, 0.2295, 0.2754], ["O", 0.5178, 0.9713, 0.6044], ["O", 0.3582, 0.8108, 0.5394], ["O", 0.4572, 0.4529, 0.7039], ["Al", 0.6671, 0.9167, 0.5584], ["O", 0.7446, 0.3006, 0.7373], ["O", 0.1691, 0.0075, 0.2968], ["O", 0.1857, 0.4316, 0.2377], ["O", 0.926, 0.6638, 0.5465], ["O", 0.6837, 0.7561, 0.5831], ["Al", 0.5996, 0.4981, 0.2144], ["Ge", 0.0811, 0.4654, 0.7959], ["O", 0.2904, 0.1118, 0.4844], ["O", 0.8597, 0.2023, 0.131], ["Ge", 0.8397, 0.7506, 0.633], ["Al", 0.5369, 0.4895, 0.8242], ["Al", 0.3087, 0.5999, 0.9169], ["O", 0.3972, 0.8262, 0.2891], ["Al", 0.7289, 0.0868, 0.1446], ["Al", 0.4465, 0.0906, 0.522], ["Ge", 0.6794, 0.4067, 0.4703], ["O", 0.0696, 0.5949, 0.8953], ["O", 0.4484, 0.4591, 0.2571], ["O", 0.5673, 0.6152, 0.3817], ["O", 0.2532, 0.4671, 0.8582], ["Al", 0.5185, 0.9265, 0.2998], ["O", 0.298, 0.61, 0.0708], ["O", 0.3022, 0.211, 0.871], ["Al", 0.7439, 0.1357, 0.3887], ["Al", 0.9823, 0.1638, 0.0464], ["O", 0.2874, 0.9815, 0.7095], ["O", 0.4534, 0.0014, 0.9351], ["O", 0.4799, 0.2073, 0.6057], ["O", 0.1284, 0.5186, 0.6516], ["Al", 0.5443, 0.6919, 0.009], ["Al", 0.583, 0.2921, 0.0247], ["O", 0.9229, 0.3814, 0.5275], ["Al", 0.0132, 0.1976, 0.7543], ["Al", 0.3403, 0.3457, 0.9197], ["O", 0.425, 0.7971, 0.0472], ["O", 0.1136, 0.2267, 0.09], ["O", 0.4722, 0.2098, 0.0898], ["O", 0.6745, 0.1654, 0.0007], ["Ge", 0.1035, 0.9165, 0.4023], ["O", 0.0843, 0.5174, 0.4329], ["Ge", 0.9631, 0.2893, 0.4168], ["O", 0.1214, 0.2438, 0.6449], ["Al", 0.1853, 0.9718, 0.1117], ["Al", 0.0484, 0.4913, 0.2809], ["O", 0.5719, 0.6219, 0.1366], ["Ge", 0.403, 0.8819, 0.6612], ["O", 0.7214, 0.0577, 0.5219], ["O", 0.6911, 0.1995, 0.26], ["O", 0.0485, 0.3263, 0.8426], ["Al", 0.099, 0.7483, 0.8515], ["O", 0.3033, 0.6381, 0.2774], ["Al", 0.2479, 0.0787, 0.8402], ["Al", 0.7795, 0.4448, 0.7166], ["O", 0.7086, 0.4344, 0.3187], ["Al", 0.3137, 0.735, 0.411], ["O", 0.7123, 0.0681, 0.7638], ["Al", 0.6591, 0.7215, 0.4292], ["O", 0.5217, 0.4061, 0.4757], ["O", 0.3279, 0.0303, 0.1567], ["O", 0.6875, 0.5281, 0.8156], ["O", 0.9334, 0.3729, 0.2826], ["Al", 0.9308, 0.905, 0.0436], ["O", 0.9291, 0.4929, 0.7248], ["O", 0.6678, 0.3871, 0.1141], ["Al", 0.3085, 0.0842, 0.3149], ["O", 0.9039, 0.8197, 0.164], ["O", 0.7685, 0.9985, 0.277], ["O", 0.2932, 0.363, 0.5305], ["O", 0.9068, 0.1385, 0.6472], ["Ge", 0.975, 0.6368, 0.0321], ["O", 0.5727, 0.994, 0.1635], ["O", 0.1926, 0.8219, 0.1365], ["O", 0.8387, 0.9026, 0.5989], ["Al", 0.7809, 0.3225, 0.2101], ["O", 0.6097, 0.87, 0.4107], ["O", 0.3335, 0.5859, 0.4807], ["Al", 0.2134, 0.5006, 0.5223], ["O", 0.8476, 0.7262, 0.7804], ["O", 0.4561, 0.05, 0.3704], ["O", 0.2364, 0.9626, 0.9492], ["Ge", 0.221, 0.2941, 0.1682], ["O", 0.4447, 0.8207, 0.7925], ["Ge", 0.7725, 0.0986, 0.8973], ["Al", 0.451, 0.5222, 0.4002], ["O", 0.7161, 0.2594, 0.4947], ["O", 0.5004, 0.3693, 0.9194], ["O", 0.3111, 0.3782, 0.072], ["O", 0.7876, 0.733, 0.35]]}, "structure_after_r2scan": {"lattice_angstrom": [[11.255, 0.058, -0.224], [0.058, 11.601, -0.259], [-0.224, -0.259, 11.221]], "sites_fractional": [["Al", 0.7493, 0.1844, 0.6468], ["O", 0.2537, 0.7326, 0.8702], ["O", 0.0327, 0.0109, 0.0735], ["O", 0.1712, 0.7932, 0.4241], ["Ge", 0.3562, 0.8568, 0.9138], ["Al", 0.447, 0.3513, 0.5942], ["O", 0.0734, 0.8238, 0.7243], ["Ge", 0.8353, 0.8611, 0.2883], ["Al", 0.7562, 0.6609, 0.8827], ["Al", 0.9766, 0.5229, 0.571], ["Ge", 0.4501, 0.0652, 0.0742], ["O", 0.9023, 0.1499, 0.4077], ["O", 0.1137, 0.2552, 0.3991], ["O", 0.7265, 0.4995, 0.5837], ["O", 0.6596, 0.7556, 0.947], ["Al", 0.912, 0.0306, 0.5349], ["Al", 0.1277, 0.9533, 0.6883], ["O", 0.4648, 0.6007, 0.9062], ["Al", 0.3117, 0.5069, 0.1795], ["Ge", 0.2017, 0.2347, 0.529], ["O", 0.0302, 0.5897, 0.1682], ["Ge", 0.3203, 0.7452, 0.1635], ["O", 0.0055, 0.7848, 0.9715], ["O", 0.7983, 0.9912, 0.0062], ["O", 0.0781, 0.9992, 0.5458], ["O", 0.9456, 0.9213, 0.3922], ["O", 0.1115, 0.0715, 0.7897], ["O", 0.8458, 0.5941, 0.992], ["O", 0.9198, 0.1557, 0.8998], ["O", 0.3088, 0.2304, 0.281], ["O", 0.5216, 0.9754, 0.6091], ["O", 0.3888, 0.7951, 0.5375], ["O", 0.4593, 0.4566, 0.7005], ["Al", 0.6733, 0.9233, 0.56], ["O", 0.7431, 0.3065, 0.7409], ["O", 0.1686, 0.0058, 0.2989], ["O", 0.1871, 0.4314, 0.2418], ["O", 0.9231, 0.6626, 0.5491], ["O", 0.6855, 0.7653, 0.5814], ["Al", 0.6001, 0.5003, 0.2165], ["Ge", 0.0814, 0.4625, 0.7974], ["O", 0.2915, 0.114, 0.4904], ["O", 0.8581, 0.1959, 0.1323], ["Ge", 0.8432, 0.757, 0.6358], ["Al", 0.5381, 0.4866, 0.8284], ["Al", 0.3088, 0.5953, 0.9115], ["O", 0.4007, 0.8257, 0.2857], ["Al", 0.7271, 0.0858, 0.1384], ["Al", 0.4496, 0.0916, 0.5275], ["Ge", 0.6821, 0.4032, 0.472], ["O", 0.0749, 0.596, 0.8983], ["O", 0.4479, 0.4642, 0.2526], ["O", 0.5697, 0.613, 0.3846], ["O", 0.2532, 0.4612, 0.8543], ["Al", 0.5172, 0.929, 0.2951], ["O", 0.298, 0.6093, 0.0673], ["O", 0.3018, 0.2068, 0.8703], ["Al", 0.7431, 0.1358, 0.384], ["Al", 0.9832, 0.1581, 0.0515], ["O", 0.2902, 0.9694, 0.7092], ["O", 0.4258, 0.0071, 0.9269], ["O", 0.4926, 0.2117, 0.606], ["O", 0.128, 0.5175, 0.655], ["Al", 0.5477, 0.6925, 0.0137], ["Al", 0.5779, 0.2884, 0.0221], ["O", 0.9181, 0.3843, 0.5202], ["Al", 0.0206, 0.1979, 0.7606], ["Al", 0.3357, 0.3419, 0.9187], ["O", 0.424, 0.7966, 0.0457], ["O", 0.1163, 0.2216, 0.0937], ["O", 0.4662, 0.2108, 0.0848], ["O", 0.669, 0.1627, 0.995], ["Ge", 0.1034, 0.9218, 0.4043], ["O", 0.0807, 0.5166, 0.4351], ["Ge", 0.9643, 0.2892, 0.4112], ["O", 0.1208, 0.2498, 0.6506], ["Al", 0.1815, 0.9638, 0.1096], ["Al", 0.0465, 0.49, 0.28], ["O", 0.5788, 0.6222, 0.1397], ["Ge", 0.414, 0.879, 0.6618], ["O", 0.7304, 0.0575, 0.5159], ["O", 0.6884, 0.1994, 0.255], ["O", 0.0446, 0.3306, 0.8492], ["Al", 0.0951, 0.7457, 0.8477], ["O", 0.2997, 0.6419, 0.2764], ["Al", 0.264, 0.0679, 0.8505], ["Al", 0.7798, 0.4469, 0.7228], ["O", 0.7097, 0.4302, 0.3213], ["Al", 0.3133, 0.7305, 0.4139], ["O", 0.7093, 0.0743, 0.7536], ["Al", 0.6574, 0.7275, 0.4246], ["O", 0.5218, 0.4042, 0.4716], ["O", 0.3213, 0.0328, 0.1553], ["O", 0.6873, 0.5309, 0.8211], ["O", 0.9341, 0.3711, 0.276], ["Al", 0.9256, 0.903, 0.0392], ["O", 0.9298, 0.4943, 0.7263], ["O", 0.6662, 0.3853, 0.1121], ["Al", 0.3055, 0.0878, 0.3172], ["O", 0.8989, 0.8206, 0.1575], ["O", 0.7645, 0.9989, 0.2702], ["O", 0.2926, 0.3613, 0.5349], ["O", 0.9079, 0.1438, 0.6503], ["Ge", 0.9822, 0.6417, 0.0343], ["O", 0.5655, 0.9953, 0.1572], ["O", 0.1896, 0.8185, 0.1367], ["O", 0.8439, 0.9065, 0.6046], ["Al", 0.779, 0.319, 0.2086], ["O", 0.6134, 0.8754, 0.4067], ["O", 0.3303, 0.5811, 0.4794], ["Al", 0.2138, 0.4984, 0.5259], ["O", 0.8451, 0.7307, 0.7845], ["O", 0.4553, 0.0496, 0.3725], ["O", 0.2248, 0.9464, 0.9464], ["Ge", 0.2266, 0.2942, 0.1718], ["O", 0.4513, 0.817, 0.7946], ["Ge", 0.7725, 0.1001, 0.8926], ["Al", 0.453, 0.5224, 0.4025], ["O", 0.7132, 0.2571, 0.495], ["O", 0.4961, 0.3688, 0.9179], ["O", 0.3044, 0.378, 0.0713], ["O", 0.7838, 0.7365, 0.3419]]}, "run_times": ["r²SCAN and HSE06 on the channel's crystal in our DFT code (4 atoms): 11 s on 16 vCPUs (Intel Xeon).", "melt and quench of the insulator on the channel with PET-MAD, 10 runs (299 atoms): 1,350 to 2,890 s each on 16 vCPUs (AMD EPYC).", "r²SCAN relaxation of the stack in our DFT code, 10 runs (389 atoms): 254 to 959 s each on 16 vCPUs (AMD EPYC, Intel Xeon).", "melt, quench and vibrations of the glass with PET-MAD, on its energy's gradient, 6 runs (122 atoms): 2,805 to 4,140 s each on 4 vCPUs (AMD EPYC, Intel Xeon).", "r²SCAN relaxation of the glass in our DFT code, 6 runs (122 atoms): 153 to 290 s each on 16 vCPUs (AMD EPYC, Intel Xeon).", "levels of the glass in our DFT code, once with HSE06 and twice with dielectric-dependent PBE0, 6 runs (122 atoms): 245 to 768 s each on 16 vCPUs (AMD EPYC, Intel Xeon)."]}